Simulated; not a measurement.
{"formula": "Ag2CdPdCl6", "space_group": "P1", "property": "band gap", "method": {"name": "HSE06, without phonons or spin–orbit coupling, but for the values that name the coupling", "program": "dft", "known_error": "We have no test on such crystals, and in our tests on nine compounds of Pd, Pt or Ir without moments, none an oxide, fluoride or chloride, HSE06 missed the measured gap by 0.3 eV on average, either way."}, "notes": ["HSE06's band edges were sought on its k-mesh, at points where the ground state's bands lie at or near their edges, and where its own levels pointed to a narrower gap. So a place that symmetry doesn't fix is usually taken from those bands, and is only rough.", "Coordinates of k are in the reciprocal axes of the conventional cell."], "structure": {"cell": {"a": 6.231, "b": 6.684, "c": 6.944, "alpha": 114.81, "beta": 114.57, "gamma": 90.79}, "sites": [["Ag", "1a", 0, 0, 0], ["Ag", "1a", 0.479, 0.4878, 0.9915], ["Cd", "1a", 0.692, 0.0928, 0.4269], ["Pd", "1a", 0.1846, 0.5873, 0.4175], ["Cl", "1a", 0.1109, 0.347, 0.5565], ["Cl", "1a", 0.2635, 0.816, 0.2679], ["Cl", "1a", 0.4073, 0.3509, 0.2621], ["Cl", "1a", 0.6021, 0.8729, -0.003], ["Cl", "1a", 0.7793, 0.296, 0.8527], ["Cl", "1a", 0.9539, 0.8127, 0.564]], "relaxed_in": "r²SCAN+rVV10", "starting_structure": "a calculated one from the Alexandria database"}, "values": {"band_gap_eV": 2.29, "gap_type": "indirect", "valence_top_at": "Γ", "conduction_bottom_at": "zone-boundary point k = (0, 0.5, −0.5)", "least_direct_gap_eV": 2.48, "least_direct_gap_at": "near k = (0.15, 0.61, −0.41)", "band_gap_with_spin_orbit_eV": 2.27}, "ground_state": {"method": "r²SCAN+rVV10", "program": "dft", "energy_above_hull_meV_per_atom": 55, "band_gap_eV": 1.14, "magnetic_order": "none"}, "notes_on_the_results": {"notes": ["The gap with spin–orbit coupling is HSE06's, less the 0.02 eV that the coupling takes from the gap in r²SCAN on this structure."]}, "run_times": {"this_property": ["HSE06 single point with band energies (10 atoms, 80 k-points, bands at 6 k-points): 45 s on 16 vCPUs (Intel Xeon).", "r²SCAN single point (10 atoms, 48 k-points): 14 s on 4 vCPUs (Intel Xeon).", "r²SCAN single point (10 atoms, 180 k-points): 16 s on 16 vCPUs (Intel Xeon).", "r²SCAN single point with band energies (10 atoms, 48 k-points, bands at 160 k-points): 13 s on 16 vCPUs (Intel Xeon).", "r²SCAN single point with band energies, 2 runs (10 atoms, 48 k-points): 9 s (bands at 29 k-points) and 9 s (bands at 15 k-points) on 4 vCPUs (AMD EPYC).", "r²SCAN+SOC single point with band energies (10 atoms, 48 k-points, with a search for the band edges over many further k-points): 62 s on 16 vCPUs (Intel Xeon).", "Together these used 38 vCPU-minutes.", "Of these, the runs added for a study of the band edges with spin–orbit coupling (methods run: r²SCAN, r²SCAN+SOC) used 26 vCPU-minutes.", "A calculation may also rest on runs that weren't added for it."]}}